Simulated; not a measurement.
{"formula": "Hf4MnIn3", "space_group": "P4/mmm", "property": "electric field gradients and quadrupole couplings", "method": {"name": "r²SCAN", "program": "dft", "known_error": "In our tests on 74 crystals, none a known magnet or with a U, 83 quadrupole couplings lay typically 10% from the measured ones, but small ones can be far off, and in four salts with nearly degenerate d orbitals Fe's Mössbauer splittings were mostly 1.6 to 3 times too large."}, "notes": ["The gradients are for atoms at rest. Vzz is the tensor's principal value of largest size. A coupling is the size of eQVzz/h, for the isotope's tabulated quadrupole moment Q (Stone, IAEA, INDC(NDS)-0833, 2021). A site's number counts its element's sites in the structure's order.", "Spin–orbit coupling is left out, which can move the gradients at and beside Hf and In. In our tests it moved some heavy elements' by next to nothing, and Bi's in Bi₂Se₃ by over half.", "The gradients are those of the magnetic state, whose order, uneven filling of the orbitals or slight distortion can give a site a gradient or an asymmetry that the structure's symmetry forbids. Where it makes a site's atoms differ, the largest is given. An NQR line leaves out the hyperfine field of that order, which would split it.", "The remaining notes are on the crystal's structure and ground state.", "r²SCAN can give a metal moments that are too large, or that the real one lacks, and can choose the wrong order."], "caution": "Some of these results are doubtful; see the notes after them.", "structure": {"cell": {"a": 3.086, "c": 17.331}, "sites": [["Hf", "2g", 0, 0, 0.1088], ["Hf", "2g", 0, 0, 0.3721], ["Mn", "1c", 0.5, 0.5, 0], ["In", "1d", 0.5, 0.5, 0.5], ["In", "2h", 0.5, 0.5, 0.2426]], "relaxed_in": "r²SCAN", "starting_structure": "a calculated one from the Alexandria database"}, "values": {"sites": {"Hf1": {"Vzz_1e21_V_per_m2": 6.74, "asymmetry": 0.0, "isotope": "177Hf", "quadrupole_coupling_size_MHz": 550, "highest_NQR_line_MHz": 118}, "Hf2": {"Vzz_1e21_V_per_m2": 15.3, "asymmetry": 0.0, "isotope": "177Hf", "quadrupole_coupling_size_MHz": 1248, "highest_NQR_line_MHz": 267}, "Mn": {"Vzz_1e21_V_per_m2": -3.53, "asymmetry": 0.0, "isotope": "55Mn", "quadrupole_coupling_size_MHz": 28.2, "highest_NQR_line_MHz": 8.45}, "In1": {"Vzz_1e21_V_per_m2": -13.4, "asymmetry": 0.0, "Vzz_axis": "along c", "isotope": "115In", "quadrupole_coupling_size_MHz": 251, "highest_NQR_line_MHz": 41.8}, "In2": {"Vzz_1e21_V_per_m2": -12.5, "asymmetry": 0.0, "Vzz_axis": "along c", "isotope": "115In", "quadrupole_coupling_size_MHz": 234, "highest_NQR_line_MHz": 39.0}}}, "ground_state": {"method": "r²SCAN", "program": "dft", "energy_above_hull_meV_per_atom": 32, "magnetic_order": "ferromagnetic", "kind_of_order_is_decided_in_this_method": false}, "notes_on_the_results": {"notes": ["By Löwdin's projections, In1's p orbital along the axis of Vzz holds 0.95 electrons, and the two across it 0.72 each on average; In2's p orbital along the axis of Vzz holds 0.97 electrons, and the two across it 0.73 each on average. These counts move charge from anions to cations, so they compare only between sites with like neighbours, and to about 0.03 electron. In our tests such counts followed large changes of a gradient, but not always those of about 10%.", "At Hf1, Hf2 and Mn, a coarser mesh of k-points may change the gradient by up to a quarter, or by 0.04 × 10²¹ V/m² where it is small.", "The remaining notes are on the crystal's structure and ground state.", "The magnetic order is undecided, since the lowest states are too close to rank with confidence."]}, "run_times": {"this_property": ["r²SCAN single point with electric field gradients, 2 runs (8 atoms, spin-polarised): 40 s (1,156 k-points) and 93 s (2,352 k-points) on 16 vCPUs (AMD EPYC).", "r²SCAN single point (8 atoms, 484 k-points, spin-polarised): 95 s on 4 vCPUs (AMD EPYC).", "Together these used 42 vCPU-minutes."]}}